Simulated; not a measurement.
{"formula": "AlTi4N3", "space_group": "P6_3/mmc", "property": "the elastic constants, and the bulk, shear and Young's moduli", "method": {"name": "small strains, starting from the crystal as relaxed in r²SCAN", "program": "our DFT code", "run_in": "r²SCAN", "as_run": ["Our DFT code strained the relaxed crystal, in r²SCAN."], "in_general": "The cell is strained slightly along each independent direction, its atoms are relaxed, and the elastic constants are read from the stresses, in the ground state's own method and magnetic order. The moduli are Hill's means for a dense polycrystal at 0 K. They say how a perfect crystal gives at first, and nothing of when it yields or breaks. Our DFT code, VASP or ABINIT gives the forces and stresses, and our own scripts fit the constants to them. Outside our DFT code they also relax the atoms, and they correct VASP's stress for its cutoff."}, "notes": ["Our DFT code strained the relaxed crystal, in r²SCAN."], "values": {"bulk_modulus_in_GPa": 213, "shear_modulus_in_GPa": 164, "Young's_modulus_in_GPa": 391}, "structure": {"cell": {"a": 2.98, "c": 23.405}, "sites": [["Al", "2c", "1/3", "2/3", 0.25], ["Ti", "4e", 0, 0, 0.1544], ["Ti", "4f", "1/3", "2/3", 0.0539], ["N", "2a", 0, 0, 0], ["N", "4f", "1/3", "2/3", 0.6052]], "relaxed_in": "r²SCAN", "starting_structure": "a measured one from the Crystallography Open Database"}, "notes_on_the_results": {"notes": ["Elastic constants in GPa (atoms relaxed under strains of about 2%, x along a and y in the plane of a and b): C₁₁ = 437, C₁₂ = 108, C₁₃ = 108, C₃₃ = 394, C₄₄ = 170.", "A polycrystal, by Hill's mean: bulk modulus 213 GPa, shear modulus 164 GPa, Young's modulus 391 GPa, Poisson's ratio 0.19."]}, "run_times": {"this_calculation": ["Our DFT code, r²SCAN relaxation in a fixed cell for the elastic constants, 4 runs (16 atoms, 1,587 k-points): from 28 s to 2.9 min (both of those: 5 steps) on 16 vCPUs (AMD EPYC), summing to 5.7 min."]}}